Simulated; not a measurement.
{"title": "HCl turning NH₂ into NH₃, on AlN(10-10), with one OH on each top Al and one H on each top N (after 1 HCl)", "sort": "an anion's removal by an acid", "process": "chemical etching, by neutral molecules or atoms in a vacuum, with no ions, light or solvent", "equation": "*Al + *NH₂ + HCl(g) → *Al–Cl + NH₃(g)", "notation": "A star marks an atom that is bound to the rest of the solid, a dot a dangling bond, and (g) one molecule or atom in the gas. A cation is written with every halogen that touches it, shared ones included, and without its other anions, so that isn't its valence.", "surface": "AlN(10-10), with one OH on each top Al and one H on each top N. The surface had already been through *Al + *NH + HCl(g) → *Al–Cl + *NH–H. Each earlier step gave the lowest such product that a search found, whatever its barrier.", "molecules": ["HCl, hydrogen chloride"], "series": [{"series": "A molecule parts over two of the surface's atoms (the etchant: HCl; the proton's relay: none; the earlier steps: 1 × HCl on one anion; the atoms to which its halves are drawn: a cation and NH₂)", "what_changes": "the surface and its site", "here": "AlN(10-10), with one OH on each top Al and one H on each top N; Al and NH₂"}, {"series": "A molecule parts over two of the surface's atoms (the etchant: HX; the proton's relay: none; the surface: AlN(10-10), with one OH on each top Al and one H on each top N; the earlier steps: 1 × HX on one N; the atoms to which its halves are drawn: Al and NH₂)", "what_changes": "the halogen X", "here": "Cl"}], "method": {"slab": "The slab was cut from the bulk crystal, with 4 bilayers and the same ending on its back. That and the lowest 2 bilayers are held. The best arrangements from annealing with the learned potential PET-MAD-S were at most 0.01 eV lower in DFT. For this record DFT relaxed all but the 66 held atoms of the slab's 134 (Al₄₈N₄₈H₂₅O₁₂Cl), in a periodic cell of 10.56 by 9.95 Å at 118° (0.93 nm²) that is 30 Å high. The cell's sides and the held atoms' places were set beforehand, with our DFT code, another plane-wave PAW code.", "dft": "Plane-wave PAW DFT in VASP 6.6.1, with a cutoff of 500 eV, the Γ point alone, Gaussian smearing of 0.01 eV and a dipole correction. Each gas is one molecule in a box, at the same cutoff. The PAW datasets are VASP's Al, Cl_h, H_GW, N_GW_new and O_GW_new, whose projectors are applied in real space on slabs. Structures were converged on r²SCAN+rVV10's own forces, to 0.03 eV/Å unless a doubt says otherwise, by our optimiser, in which a learned potential only chooses the next point. A few later relaxations took BFGS steps instead. Each energy is then a single point from a fresh start, with its total moment held at a whole number. Where a closed shell on a slab had orbitals that polarise easily, or a narrow gap, a start with opposed moments was tried too, and a triplet if that won, if the gap was narrow or, in r²SCAN+rVV10, if one atom had filled and empty levels close together. A molecule with a small gap was tried at other total moments. Other methods began from r²SCAN+rVV10's moments, and on a slab kept an open shell's total. The lowest state is given, and that search can miss a lower one. The values in HSE06-D3(BJ), rev-vdW-DF2 and RPBE are such single points on r²SCAN+rVV10's structures, and not those methods' own minima or saddles. RPBE has no dispersion term, so can put a state that dispersion binds, as it does a large adsorbed molecule, far too high. Short launches in RPBE start each run, seed its spins, and print the charges of r²SCAN+rVV10's orbitals, which they then hold still. Their energies and forces, of which VASP can warn, aren't used. HSE06's exact exchange is on VASP's coarser grid (PRECFOCK = Fast), which by an estimate puts about 1% of such cases off by 0.02 to 0.05 eV, or over 10% of a small value.", "search": "Paths were searched with the potential PET-MAD (PET-MAD-S 1.6, learned from r²SCAN without spin), with D3(BJ) added. From 5 choices of reacting atoms it relaxed 201 poses with the bonds half made, tried to climb from 17 of them to saddles, and drove the bonds from 42 other starts, and found 8 paths, repeats included. The choices were of these sorts: over two atoms that aren't bonded; over two bonded atoms. 3 of the lowest paths were then tried in DFT. The record gives one that runs downhill from the gas if there is one, and otherwise the lowest, preferring those without side reactions. Each saddle has a negative curvature in DFT, and was followed down on both sides. A lower path, or another reaction altogether, may exist. Any barrier between the gas and the path's start wasn't searched for in DFT. Beside those counts, a second search from 26 new starts, with another learned potential, offered DFT no further path. The lowest product was also sought by a second search, from new starts. DFT also relaxed another form of the surface before the step, which was built with the same rearrangement as in one of the step's products.", "zero_point_terms": "They are harmonic, from the vibrations of 20 atoms at and around the reacting bonds, with all the others held. DFT's are from central differences of 0.03 Å, which soften the turning of an X–H, so that a free H₂'s or HF's reads up to about 200i cm⁻¹. "}, "known_errors": ["This sort of step hasn't been checked against measurements. Where 17 saddles from the same search were set against experiments, mostly for small molecules on silicon and metals, r²SCAN+rVV10's energy from the gas was off by 0.38 eV on average (70% of their mean size), and too low in 16. These checks, and any counts of repeated searches, are from calculations in our DFT code, another code. The quickest 26 of 28 steps that were searched afresh in both codes had the same sort of outcome, though in one a search found only a part of the path. Their r²SCAN+rVV10 barriers and other energies differed by a mean 0.018 eV (under 2%), and by at most 0.05 eV but for two reaction energies (0.13 and 0.28 eV), whose searches probably found different products. The other 2 weren't compared.", "In a random 44 steps with a whole barrier, a harder search from another seed moved that by a mean 0.04 eV (3%), and lowered no highest saddle by over 0.05 eV, but in two it found only a barrier 0.3 or 0.5 eV (5 or 48%) higher. Of eight with a partial or stray path, it lowered one by 1.05 eV (75% of those barriers' mean). Of 11 with no barrier, it gave a saddle in one. ", "Energies are electronic ones, extrapolated to no smearing, with no zero-point, thermal or entropy terms and no spin–orbit coupling. They hold for this slab and coverage, and the slab's size wasn't varied for this case.", "A surface that earlier steps prepared may not be in its lowest form. "], "doubts": ["Some of these results are doubtful; see the notes after them."], "reacting_bonds": {"mechanism_searched": "The molecule's Cl goes to Al. Its H goes to NH₂, which leaves as NH₃.", "site_and_mechanism": "over two atoms that aren't bonded", "bonds_to_form": ["Al86–Cl135", "N91–H136"], "bonds_to_break": ["Cl135–H136"], "bonds_free_to_break_or_stay": ["N91–Al74", "N91–Al76"]}, "outcome": "One saddle was found on the path. No NH₃ forms on this path, since its N passes an old proton on as it takes the new one, so the path only exchanges one HCl for another. Once what leaves is taken away, Cl133 moves by 3.4 Å and bonds to Al76, Al74 and Al85. No path with both motions was calculated, and one may rise higher. The last earlier step costs about 1 eV or more in r²SCAN+rVV10, and the values here include the relief of any strain that it left.", "values": [{"quantity": "barrier, on a path that forms no NH₃", "definition": "The energy of the saddle less that of the adsorbed complex. The path itself starts 0.28 eV above the latter, and no barrier between those two was calculated.", "eV": {"r²SCAN+rVV10": 3.01, "HSE06-D3(BJ)": 3.07, "rev-vdW-DF2": 2.9, "RPBE": 3.3}, "agreement": "The slab's 3 methods with dispersion span 0.17 eV, or 6% of r²SCAN+rVV10's value.", "zero_point_term_to_add_eV": {"r²SCAN+rVV10": -0.09}}, {"quantity": "saddle's energy from the gas, on a path that forms no NH₃", "definition": "The energy of the saddle less that of the reactants apart. It's negative where the saddle lies below the gas's level.", "eV": {"r²SCAN+rVV10": 2.52, "HSE06-D3(BJ)": 2.58, "rev-vdW-DF2": 2.46, "RPBE": 3.29}, "agreement": "The slab's 3 methods with dispersion agree on the sign, and span 0.12 eV, or 5% of r²SCAN+rVV10's value. RPBE, without dispersion, has the same sign as r²SCAN+rVV10.", "zero_point_term_to_add_eV": {"r²SCAN+rVV10": -0.04}}, {"quantity": "reverse barrier, with further reactions", "definition": "The energy of the saddle less that of the path's end. It isn't that of the equation as written, since other bonds have changed too (in the path's end, H109–Cl133 formed, and N91–H109 parted).", "eV": {"r²SCAN+rVV10": 2.77, "HSE06-D3(BJ)": 2.77, "rev-vdW-DF2": 2.67, "RPBE": 3.12}, "agreement": "The slab's 3 methods with dispersion span 0.10 eV, or 4% of r²SCAN+rVV10's value.", "zero_point_term_to_add_eV": {"r²SCAN+rVV10": -0.07}}, {"quantity": "adsorption energy", "definition": "The energy of the adsorbed complex less that of the reactants apart. It's negative where the gas binds, before it reacts. Only places near the reacting sites were searched.", "eV": {"r²SCAN+rVV10": -0.49, "HSE06-D3(BJ)": -0.49, "rev-vdW-DF2": -0.44, "RPBE": -0.01}, "agreement": "The slab's 3 methods with dispersion agree on the sign, and span 0.05 eV, or 10% of r²SCAN+rVV10's value.", "zero_point_term_to_add_eV": {"r²SCAN+rVV10": 0.04}}, {"quantity": "reaction energy"}, {"quantity": "reaction energy to the lowest product found"}, {"quantity": "reaction energy before anything leaves, with further reactions"}, {"quantity": "desorption energy of what leaves, with further reactions"}, {"quantity": "reaction energy, from a lower form of the surface"}], "states": {"about": "All of these are r²SCAN+rVV10's, unless a key names another method. An atom's number is its place in the cell, and a bonded neighbour is any atom within about 1.3 times the sum of the covalent radii, which at a saddle can be a mere contact. Energies count from the surface before the step, with any arriving gas far away. An imaginary wavenumber is from DFT's curvature along a direction that the optimiser's model gave, so its size is roughly a lower limit. Stiff vibrations are the harmonic ones above 1300 cm⁻¹, of the atoms around the reacting bonds alone. A slab's gap and edges are those of the whole thin slab at its k-points, surface states and underside included, so they aren't the material's own. Where a molecule has no bound empty level, its LUMO is a state of its box. The dipole is the whole cell's, and is positive where its positive end is on top. Bader's charges are from VASP's smooth valence density, in basins that critic2 found, and in tests lay up to 0.23 e from those of our DFT code (about 6% of Si's, and 10% of H's). ", "in_order": [{"state": "the surface before the step", "is": "a minimum", "lengths_Å": {"N91–Al74": 1.88, "N91–Al76": 1.87}, "stiff_vibrations_per_cm": [1655, 2883, 3136, 3297, 3324, 3332, 3694], "bonded_neighbours_Å": {"Al74": "N80 1.86, N67 1.86, N96 1.87, N91 1.88", "Al76": "N93 1.86, N69 1.86, N82 1.87, N91 1.87", "Al86": "O99 1.74, N92 1.86, N80 1.88, N82 1.88", "N91": "H134 1.02, H109 1.05, Al76 1.87, Al74 1.88"}, "bader_charges_e": {"Al74": 2.41, "Al76": 2.41, "Al86": 2.43, "N91": -1.82}, "gap_eV": {"r²SCAN+rVV10": 4.85, "HSE06-D3(BJ)": 5.81}, "band_edges_from_the_vacuum_eV": {"r²SCAN+rVV10": {"highest_filled": -7.06, "lowest_empty": -2.21}, "HSE06-D3(BJ)": {"highest_filled": -7.86, "lowest_empty": -2.05}}, "dipole_e_Å": -0.2}, {"state": "the arriving gas", "is": "a molecule of HCl", "lengths_Å": {"Cl135–H136": 1.28}, "stiff_vibrations_per_cm": [2979], "bonded_neighbours_Å": {"Cl135": "H136 1.28", "H136": "Cl135 1.28"}, "bader_charges_e": {"Cl135": -0.3, "H136": 0.3}, "homo_lumo_gap_eV": {"r²SCAN+rVV10": 7.79, "HSE06-D3(BJ)": 8.3}}, {"state": "the adsorbed complex", "is": "a minimum off the path, the lowest that was found with the gas whole, which may lie at another site", "energy_eV": -0.49, "lengths_Å": {"Cl135–H136": 1.53, "H136–O103": 1.22, "Cl135–H100": 2.19}, "stiff_vibrations_per_cm": [1533, 2907, 3283, 3291, 3371, 3419, 3504], "bonded_neighbours_Å": {"H100": "O99 0.98", "O103": "H104 1.00, H136 1.22, Al88 1.77", "Cl135": "H136 1.53", "H136": "O103 1.22, Cl135 1.53"}, "bader_charges_e": {"H100": 0.66, "O103": -1.44, "Cl135": -0.65, "H136": 0.54, "sum over the atoms from the gas": -0.1}, "gap_eV": {"r²SCAN+rVV10": 4.27, "HSE06-D3(BJ)": 5.08}, "dipole_e_Å": -0.69, "other_bonds_since_the_reactants": "O103–H136 formed"}, {"state": "the path's start", "is": "a minimum", "energy_eV": -0.21, "lengths_Å": {"Al86–Cl135": 5.36, "N91–H136": 3.64, "Cl135–H136": 1.31, "N91–Al74": 1.87, "N91–Al76": 1.85}}, {"state": "the saddle", "is": "a saddle", "energy_eV": 2.52, "lengths_Å": {"Al86–Cl135": 2.56, "N91–H136": 1.29, "Cl135–H136": 1.55, "N91–Al74": 1.94, "N91–Al76": 1.95}, "angles_deg": {"H136–Cl135–Al86": 73, "Cl135–H136–N91": 162, "Al74–N91–H136": 123, "Al76–N91–H136": 82}, "imaginary_wavenumber_per_cm": 744, "stiff_vibrations_per_cm": [1309, 1687, 2129, 3002, 3056, 3148, 3363, 3801], "bonded_neighbours_Å": {"Al74": "N80 1.83, N67 1.84, N96 1.86, N91 1.94", "Al76": "N82 1.83, N93 1.85, N69 1.85, N91 1.95", "Al86": "O99 1.83, N80 1.89, N92 1.92, N82 1.98, Cl135 2.56", "N91": "H134 1.04, H109 1.11, H136 1.29, Al74 1.94, Al76 1.95", "Cl135": "H136 1.55, Al86 2.56", "H136": "N91 1.29, Cl135 1.55"}, "bader_charges_e": {"Al74": 2.41, "Al76": 2.4, "Al86": 2.44, "N91": -1.76, "Cl135": -0.63, "H136": 0.45}, "gap_eV": {"r²SCAN+rVV10": 4.61, "HSE06-D3(BJ)": 5.56}, "dipole_e_Å": -0.22, "other_bonds_since_the_reactants": "Al89–O99 formed"}, {"state": "the path's end", "is": "a minimum", "energy_eV": -0.25, "lengths_Å": {"Al86–Cl135": 2.37, "N91–H136": 1.03, "Cl135–H136": 2.24, "N91–Al74": 1.91, "N91–Al76": 1.91}, "stiff_vibrations_per_cm": [1670, 2702, 3119, 3230, 3235, 3331, 3360, 3822], "bonded_neighbours_Å": {"Al74": "N80 1.86, N96 1.86, N67 1.88, N91 1.91", "Al76": "N93 1.86, N69 1.89, N82 1.89, N91 1.91", "Al86": "O99 1.85, N80 1.92, N82 2.01, N92 2.04, Cl135 2.37", "N91": "H136 1.03, H134 1.04, Al76 1.91, Al74 1.91", "Cl135": "Al86 2.37", "H136": "N91 1.03"}, "bader_charges_e": {"Al74": 2.41, "Al76": 2.41, "Al86": 2.44, "N91": -1.77, "Cl135": -0.8, "H136": 0.43}, "gap_eV": {"r²SCAN+rVV10": 4.67, "HSE06-D3(BJ)": 5.65}, "dipole_e_Å": -0.19, "other_bonds_since_the_reactants": "Al89–O99 and H109–Cl133 formed, and Al85–Cl133 and N91–H109 parted"}, {"state": "the surface after the step", "is": "a minimum", "lengths_Å": {"Al86–Cl135": 2.34}, "stiff_vibrations_per_cm": [3220, 3298, 3323, 3861], "bonded_neighbours_Å": {"Al74": "N80 1.81, N96 1.84, N67 1.85, Cl133 2.33", "Al76": "N82 1.83, N93 1.83, N69 1.85, Cl133 2.31", "Al86": "O99 1.81, N92 1.93, N80 1.99, N82 2.00, Cl135 2.34", "Cl135": "Al86 2.34, Al88 2.82"}, "bader_charges_e": {"Al74": 2.39, "Al76": 2.39, "Al86": 2.45, "Cl135": -0.83}, "gap_eV": {"r²SCAN+rVV10": 4.51, "HSE06-D3(BJ)": 5.48}, "band_edges_from_the_vacuum_eV": {"r²SCAN+rVV10": {"highest_filled": -6.82, "lowest_empty": -2.31}, "HSE06-D3(BJ)": {"highest_filled": -7.64, "lowest_empty": -2.16}}, "dipole_e_Å": -0.25, "other_bonds_since_the_reactants": "Al74–Cl133, Al76–Cl133, Al88–Cl135 and Al89–O99 formed"}, {"state": "the leaving gas", "is": "a molecule of NH₃", "lengths_Å": {"N91–H136": 1.01}, "stiff_vibrations_per_cm": [1662, 1662, 3443, 3565, 3565], "bonded_neighbours_Å": {"N91": "H136 1.01, H109 1.01, H134 1.01", "H136": "N91 1.01"}, "bader_charges_e": {"N91": -1.2, "H136": 0.39}, "homo_lumo_gap_eV": {"r²SCAN+rVV10": 6.21, "HSE06-D3(BJ)": 6.76}}]}, "structures": {"about": "Positions in Å of the reacting groups and the atoms that hold them, with the vacuum along +z. The minima and saddles are r²SCAN+rVV10's. The slab is periodic in its plane, so two bonded atoms may be printed a cell apart.", "the path's start": "N67 0.28 -0.54 14.44; N69 3.03 0.94 14.43; Al74 -0.12 0.04 16.17; Al76 2.78 1.62 16.15; N80 -0.95 1.68 16.19; N82 1.85 3.21 16.19; Al86 0.23 2.86 17.08; N91 1.57 0.40 16.87; N92 -0.67 4.51 16.97; N93 4.39 1.66 17.06; N96 -1.07 -1.29 17.08; O99 0.60 2.39 18.70; H109 1.53 0.46 17.89; Cl133 1.52 -1.12 19.32; H134 2.05 -0.45 16.60; Cl135 3.64 1.10 20.82; H136 2.73 0.30 20.31", "the saddle": "N67 0.30 -0.55 14.43; N69 3.01 0.96 14.46; Al74 -0.08 0.00 16.15; Al76 2.75 1.67 16.15; N80 -0.89 1.64 16.19; N82 1.77 3.21 16.29; Al86 0.06 2.89 17.23; N91 1.63 0.31 17.01; N92 -0.70 4.63 16.94; N93 4.36 1.68 17.06; N96 -1.03 -1.30 17.06; O99 -1.22 2.66 18.52; H109 1.40 -0.29 17.92; Cl133 1.58 -1.30 19.29; H134 2.40 -0.30 16.68; Cl135 1.45 2.05 19.22; H136 1.77 1.11 18.02", "the path's end": "N67 0.29 -0.52 14.47; N69 2.99 0.96 14.49; Al74 -0.05 0.03 16.23; Al76 2.69 1.54 16.27; N80 -0.89 1.69 16.23; N82 1.78 3.19 16.33; Al86 0.06 2.96 17.34; N91 1.53 0.40 17.25; N92 -0.78 4.79 17.08; N93 4.36 1.65 17.08; N96 -1.04 -1.29 17.07; O99 -1.35 2.66 18.50; H109 0.67 0.84 20.46; Cl133 0.31 -0.38 20.67; H134 1.94 -0.35 17.84; Cl135 1.25 2.80 19.38; H136 1.25 1.00 18.04"}, "notes_on_the_results": {"doubts": ["By the path's end, H109–Cl133 formed, and N91–H109 parted too. The equation doesn't show that, and the energies include it.", "One of the potential's lowest adsorbed complexes reacted as DFT relaxed it, by this step or another, so there may be a way with no barrier."]}, "run_times": ["search for the lowest product with the learned potential PET-MAD and D3(BJ), 2 runs (134 to 136 atoms): 447 to 670 s each on 16 vCPUs (AMD EPYC).", "r²SCAN+rVV10 relaxation in VASP, with the learned potential PET-MAD choosing the steps, 14 runs (132 to 136 atoms): 222 to 4,900 s each on 32 vCPUs (AMD EPYC, Intel Xeon).", "r²SCAN+rVV10 single point in VASP, after a rough start in RPBE, 18 runs (132 to 136 atoms): 173 to 388 s each on 32 vCPUs (AMD EPYC, Intel Xeon).", "r²SCAN+rVV10 relaxation of a molecule in VASP, with the learned potential PET-MAD choosing the steps, 3 runs (2 to 4 atoms): 57 to 79 s each on 8 vCPUs (AMD EPYC).", "r²SCAN+rVV10 single point of a molecule in VASP, after a rough start in RPBE, 3 runs (2 to 4 atoms): 91 to 101 s each on 8 vCPUs (AMD EPYC, Intel Xeon).", "relaxations with the learned potential PET-MAD and D3(BJ), 2 runs (132 to 134 atoms): 406 to 445 s each on 8 vCPUs (AMD EPYC).", "search for the step's paths with the learned potential PET-MAD and D3(BJ) (136 atoms): 13,987 s on 16 vCPUs (AMD EPYC).", "starts for a second search with the learned potential PET-MAD and D3(BJ) (136 atoms): 470 s on 8 vCPUs (AMD EPYC).", "searches for saddles and their ends with a learned potential, and not DFT (136 atoms): 191 s on one shared H100.", "r²SCAN+rVV10 search for saddles and their ends in VASP, with the learned potential PET-MAD choosing the steps (136 atoms): 5,287 s on 32 vCPUs (AMD EPYC).", "first guesses at the step's saddles with the learned potential PET-MAD and D3(BJ) (136 atoms): 277 s on 16 vCPUs (Intel Xeon).", "relaxations with a learned potential, and not DFT (132 atoms): 34 s on one shared H100.", "checks of the proposed structures with the learned potential PET-MAD and D3(BJ) (136 atoms): 62 s on 8 vCPUs (AMD EPYC).", "rev-vdW-DF2 single point in VASP, after a rough start in RPBE, 7 runs (132 to 136 atoms): 131 to 216 s each on 16 vCPUs (AMD EPYC, Intel Xeon).", "RPBE single point in VASP, after a rough start in RPBE, 7 runs (132 to 136 atoms): 110 to 182 s each on 16 vCPUs (AMD EPYC, Intel Xeon).", "HSE06-D3(BJ) single point in VASP, after a rough start in RPBE, 7 runs (132 to 136 atoms): 258 to 459 s each on 32 vCPUs (AMD EPYC, Intel Xeon).", "rev-vdW-DF2 single point of a molecule in VASP, after a rough start in RPBE, 2 runs (2 to 4 atoms): 33 to 48 s each on 8 vCPUs (AMD EPYC).", "RPBE single point of a molecule in VASP, after a rough start in RPBE, 2 runs (2 to 4 atoms): 18 to 26 s each on 8 vCPUs (AMD EPYC).", "HSE06-D3(BJ) single point of a molecule in VASP, after a rough start in RPBE, 2 runs (2 to 4 atoms): 27 to 37 s each on 8 vCPUs (AMD EPYC).", "r²SCAN+rVV10 force constants by finite differences in VASP, 5 runs (132 to 136 atoms): 5,882 to 8,104 s each on 32 vCPUs (AMD EPYC, Intel Xeon).", "r²SCAN+rVV10 force constants by finite differences in VASP, 2 runs (2 to 4 atoms): 359 to 451 s each on 8 vCPUs (AMD EPYC).", "r²SCAN+rVV10 relaxation in VASP, by BFGS steps (134 atoms): 1,878 s on 32 vCPUs (Intel Xeon)."]}